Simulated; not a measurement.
{"formula": "AgInF4", "space_group": "P2_1/c", "property": "Seebeck coefficient against doping and temperature", "of": {"carriers": "electrons"}, "method": {"name": "Boltzmann equation at a constant relaxation time, on HSE06's bands with spin–orbit coupling, as our own script fitted them to its levels and r²SCAN's", "program": "Our DFT code and BoltzTraP2 26.3.1", "known_error": "In our only tests with gaps over 1 eV in r²SCAN, on three oxides and TiCoSb, whose gaps reach 2.2 eV, it fell short of all 14 measured coefficients, typically by a third."}, "notes": ["BoltzTraP2 interpolated the bands from 157 k-points that symmetry leaves distinct, and misses further points near the edges by about 1 meV.", "Each mass is that of one parabolic band with as many electrons and the same conductivity or Seebeck coefficient.", "The values without an axis are for grains of all orientations side by side. In so low a symmetry the axes are the conductivity's principal ones, which are found anew at each doping and temperature.", "While one sign of carrier conducts, the coefficient depends on how the relaxation time changes with energy, and not on its length. The second set of values has scattering in proportion to the density of states, which in doped crystals missed measurements by more, nearly always falling short, and sometimes had the wrong sign.", "The highest power factor is sought among the dopings of 10¹⁷ to 10²¹ per cm³ that give the coefficient the carriers' own sign, and leave the Fermi level within 0.5 eV of the gap.", "Doping only moves the Fermi level in the static crystal's bands, which is crude at 10²¹ per cm³. Phonon drag and polarons are left out, and whether the crystal can be so doped or so heated isn't calculated.", "The remaining notes are on the crystal's structure and ground state.", "r²SCAN puts Cu's and Ag's filled d levels too high, so such a compound's gap is typically 1 to 2 eV too narrow, and can close."], "caution": "Some of these results are doubtful; see the notes after them.", "values": {"net_doping_per_cm3": [1e+18, 1e+19, 1e+20, 1e+21], "seebeck_coefficient_microvolt_per_K": {"300 K": [-398, -208, -65, null], "600 K": [-488, -292, -119, null], "900 K": [-541, -344, -160, null]}, "seebeck_coefficient_with_scattering_by_density_of_states_microvolt_per_K": {"300 K": [-351, -167, -44, null], "600 K": [-441, -248, -86, null], "900 K": [-494, -298, -121, null]}, "seebeck_coefficient_by_axis_microvolt_per_K": {"best conducting": {"300 K": [-399, -208, -65, null], "600 K": [-488, -292, -119, null], "900 K": [-541, -344, -161, null]}, "second": {"300 K": [-398, -208, -65, null], "600 K": [-488, -292, -119, null], "900 K": [-540, -344, -160, null]}, "third": {"300 K": [-398, -208, -65, null], "600 K": [-488, -292, -119, null], "900 K": [-541, -344, -160, null]}}, "conductivity_over_relaxation_time_1e18_per_ohm_m_s": {"300 K": [0.059, 0.58, 5.7, null], "600 K": [0.058, 0.58, 5.7, null], "900 K": [0.057, 0.57, 5.6, null]}, "conductivity_over_relaxation_time_by_axis_1e18_per_ohm_m_s": {"best conducting": {"300 K": [0.06, 0.6, 5.9, null], "600 K": [0.059, 0.59, 5.8, null], "900 K": [0.059, 0.59, 5.8, null]}, "second": {"300 K": [0.06, 0.6, 5.8, null], "600 K": [0.059, 0.59, 5.8, null], "900 K": [0.058, 0.58, 5.7, null]}, "third": {"300 K": [0.056, 0.55, 5.4, null], "600 K": [0.055, 0.55, 5.4, null], "900 K": [0.054, 0.54, 5.3, null]}}, "fermi_level_above_the_conduction_band_bottom_eV": {"300 K": [-0.05, 0.02, 0.16, null], "600 K": [-0.16, -0.04, 0.15, null], "900 K": [-0.29, -0.11, 0.12, null]}, "conductivity_mass_in_electron_masses": {"300 K": [0.48, 0.48, 0.49, null], "600 K": [0.49, 0.49, 0.5, null], "900 K": [0.49, 0.5, 0.5, null]}, "seebeck_mass_in_electron_masses": {"300 K": [0.48, 0.48, 0.48, null], "600 K": [0.48, 0.48, 0.48, null], "900 K": [0.48, 0.48, 0.48, null]}, "highest_power_factor_over_relaxation_time_1e10_W_per_m_K2_s": {"300 K": 2.9, "600 K": 8.1, "900 K": 15}, "doping_at_that_power_factor_per_cm3": {"300 K": 3e+19, "600 K": 8e+19, "900 K": 1e+20}, "seebeck_coefficient_at_that_power_factor_microvolt_per_K": {"300 K": -128, "600 K": -131, "900 K": -134}, "gap_of_these_bands_eV": 2.61}, "structure": {"cell": {"a": 5.882, "b": 5.336, "c": 5.649, "beta": 97.83}, "sites": [["Ag", "2a", 0, 0, 0], ["In", "2d", 0.5, 0, 0.5], ["F", "4e", 0.1866, 0.1479, 0.3856], ["F", "4e", 0.384, 0.6804, 0.2945]], "relaxed_in": "r²SCAN", "starting_structure": "a calculated one from the Open Quantum Materials Database"}, "ground_state": {"method": "r²SCAN", "program": "our DFT code", "energy_above_hull_meV_per_atom": 18, "magnetic_order": "none"}, "repeats": [{"of": "Boltzmann transport at a constant relaxation time", "report": ["Where the record gives no value, any figure that this repeat has for it isn't a value either.", "VASP repeated HSE06, without spin–orbit coupling and on a coarser k-mesh, at 40 of the fit's k-points, chiefly those near the carriers' band edges. Its levels near the edges there differ from our DFT code's by up to 7 meV, and the fit was made again with those differences added. What the finer mesh and the coupling do to the bands is still our DFT code's, and is unchecked. The interpolation, the sums and what is assumed of the scattering are the same for both codes.", "The bands then have a gap of 2.60 eV.", "At the same dopings, the Seebeck coefficients in μV/K are −400, −209, −65 and none at 300 K; −488, −292, −119 and none at 600 K; −541, −344, −160 and none at 900 K.", "The doped conductivities over the relaxation time, in 10¹⁸/(Ω m s), are 0.058, 0.58, 5.7 and none at 300 K; 0.058, 0.58, 5.7 and none at 600 K; 0.057, 0.57, 5.6 and none at 900 K."], "run_times": {"this_calculation": ["Our DFT code, HSE06 single point with band energies, 7 runs (12 atoms, 3×3×3 k-mesh): from 8 s to 12 s (both of those: bands at 6 k-points) on 16 vCPUs (AMD EPYC), summing to 66 s.", "BoltzTraP2, band interpolation and Boltzmann transport (12 atoms, 7 bands, 157 irreducible k-points): 6 s on 4 vCPUs (AMD EPYC).", "BoltzTraP2, band interpolation and search for valleys (12 atoms, 7 bands, 157 irreducible k-points): 3 s on 4 vCPUs (AMD EPYC)."]}}], "notes_on_the_results": {"notes": ["The bands are r²SCAN's, corrected by a fit to HSE06's own levels at 40 k-points. Near the edges the fit misses a point that is left out of it by about 1 meV, on average.", "The bands have a gap of 2.61 eV, against a gap of 1.16 eV in r²SCAN with spin–orbit coupling.", "Within 0.3 eV of their bottom, the conduction bands have minima at Γ (one valley).", "A null Seebeck coefficient at one doping is where the Fermi level would lie over 0.5 eV beyond the gap, which wasn't calculated."]}, "run_times": {"this_property": ["Our DFT code, r²SCAN+SOC single point with band energies, 4 runs (12 atoms, 48 k-points): from 7 s (bands at 10 k-points) to 15 s (bands at 70 k-points) on 16 vCPUs (AMD EPYC), summing to 48 s.", "Our DFT code, HSE06+SOC single point with band energies, 2 runs (12 atoms, 3×3×3 k-mesh, light settings): 81 s (bands at 12 k-points) and 87 s (bands at 18 k-points) on 16 vCPUs (Intel Xeon).", "BoltzTraP2, band interpolation and Boltzmann transport (12 atoms, 7 bands, 157 irreducible k-points): 4 s on 4 vCPUs (AMD EPYC).", "BoltzTraP2, band interpolation and search for valleys (12 atoms, 7 bands, 157 irreducible k-points): 3 s on 4 vCPUs (AMD EPYC)."]}}